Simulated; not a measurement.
{"formula": "Ni4IrGa5", "space_group": "P4/mmm", "property": "relaxed structure and formation energy", "method": {"name": "r²SCAN", "program": "dft", "known_error": "On alloys and other crystals with few anions or none in our tests, it missed measured formation enthalpies by 0.05 eV per atom and volumes by 1.5% on average. Its competing phases and elements may have used any of our builds. Put on one zero, their energies agreed within 0.13 meV per atom in nine of ten, but about one magnetic run in fifty ended in another state."}, "notes": ["A learned potential took the relaxation's first steps, and DFT finished it. No distortion of lower symmetry was looked for, except any that an order of spins or orbitals brings, so the crystal may be unstable against one.", "The values with spin–orbit coupling rest on a further run, with no atom moved. All the others leave it out.", "The hull is built from a list of measured and predicted phases of these elements, in the same method. Most of those were relaxed by a learned potential and then loosely by DFT, which in a few left the potential's cell as it was.", "In our tests the cohesive energies of 22 transition metals missed by 0.4 eV per atom on average, and a compound carries its elements' errors in proportion.", "The states at the Fermi level are averaged over about 0.1 eV.", "A label such as Ni1 counts that element's sites, in the structure's order.", "The formation energy is relative to ferromagnetic fcc Ni, fcc Ir and α-Ga.", "Our list of phases has no other structure of this formula, so none was compared."], "structure": {"cell": {"a": 2.91, "c": 14.559}, "sites": [["Ni", "2g", 0, 0, 0.2079], ["Ni", "2g", 0, 0, 0.403], ["Ir", "1a", 0, 0, 0], ["Ga", "1d", 0.5, 0.5, 0.5], ["Ga", "2h", 0.5, 0.5, 0.1108], ["Ga", "2h", 0.5, 0.5, 0.3056]], "relaxed_in": "r²SCAN", "before_relaxation": {"source": "a calculated one from the Alexandria database", "space_group": "P4/mmm", "cell": {"a": 2.948, "c": 14.748}, "sites": [["Ni", "2g", 0, 0, 0.2076], ["Ni", "2g", 0, 0, 0.4028], ["Ir", "1a", 0, 0, 0], ["Ga", "1d", 0.5, 0.5, 0.5], ["Ga", "2h", 0.5, 0.5, 0.1103], ["Ga", "2h", 0.5, 0.5, 0.3057]]}}, "values": {"formation_energy_eV_per_atom": -0.37, "energy_above_hull_meV_per_atom": 53, "cohesive_energy_eV_per_atom": 4.36, "band_gap_eV": 0.0, "states_at_fermi_level_per_eV_per_atom": 0.38, "unenhanced_sommerfeld_coefficient_mJ_per_K2_per_mol_of_atoms": 0.9, "density_g_per_cm3": 10.45, "volume_Å3_per_atom": 12.33, "magnetic_order": "none", "formation_energy_with_spin_orbit_eV_per_atom": -0.364, "band_gap_with_spin_orbit_eV": 0.0, "states_at_fermi_level_with_spin_orbit_per_eV_per_atom": 0.38, "dimensions_of_bonding": 3, "is_polar": false, "nearest_neighbours_Å": {"Ni–Ga": 2.5, "Ir–Ga": 2.61}, "neighbours": {"Ni1": "8 Ga at 2.50 Å and 5 Ni (1 at 2.84 and 4 at 2.91 Å)", "Ni2": "8 Ga at 2.50 Å and 6 Ni (1 at 2.83, 1 at 2.84 and 4 at 2.91 Å)", "Ir": "8 Ga at 2.61 Å and 4 Ir at 2.91 Å", "Ga1": "8 Ni at 2.50 Å and 6 Ga (2 at 2.83 and 4 at 2.91 Å)", "Ga2": "4 Ni at 2.50 Å, 4 Ir at 2.61 Å and 5 Ga (1 at 2.84 and 4 at 2.91 Å)", "Ga3": "8 Ni at 2.50 Å and 6 Ga (1 at 2.83, 1 at 2.84 and 4 at 2.91 Å)"}, "shortest_distances_of_other_pairs_Å": {"Ni–Ir": 3.03}, "lowest_mixture_of_other_formulas": [{"formula": "NiGa", "space_group": "P6/mmm", "share_of_atoms": 0.367, "formation_energy_eV_per_atom": -0.402, "structure_is_by_analogy": true}, {"formula": "Ni13Ga9", "space_group": "C2/m", "share_of_atoms": 0.367, "formation_energy_eV_per_atom": -0.376, "structure_is_from": "the Materials Project"}, {"formula": "Ir3Ga5", "space_group": "P-4n2", "share_of_atoms": 0.267, "formation_energy_eV_per_atom": -0.517, "structure_is_from": "the Materials Project"}], "energy_above_that_mixture_meV_per_atom": 53}, "notes_on_the_results": {"notes": ["The NiGa in the mixture lies 41 meV per atom below a measured form, which is in space group Pm-3m (COD 1523760).", "No lower state came from starting with parallel or opposed spins."]}, "run_times": {"relaxation_and_ground_state": ["The learned potential PET-OMat, first guess at the structure, which DFT may not use (10 atoms): 10 s on 4 vCPUs (AMD EPYC).", "r²SCAN single point, 11 runs: from 8 s (10 atoms, 64 k-points, spin-polarised) to 27 s (20 atoms, 144 k-points, spin-polarised, light settings) on 4 vCPUs (AMD EPYC), summing to 2.9 min.", "r²SCAN relaxation (10 atoms, 324 k-points, 6 steps): 20 s on 4 vCPUs (AMD EPYC).", "r²SCAN single point with band energies (10 atoms, 392 k-points, bands at 198 k-points): 14 s on 16 vCPUs (AMD EPYC).", "r²SCAN single point with density of states (10 atoms, 162 k-points, 1,296-point k-mesh for the density of states): 16 s on 4 vCPUs (AMD EPYC).", "r²SCAN+SOC single point with density of states (10 atoms, 162 k-points, 1,296-point k-mesh for the density of states): 18 s on 16 vCPUs (AMD EPYC).", "Together these used 23 vCPU-minutes."]}}